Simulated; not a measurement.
{"formula": "Ca2Ag4InAl3", "space_group": "P-4m2", "property": "relaxed structure and formation energy", "method": {"name": "r²SCAN", "program": "dft", "known_error": "On alloys and other crystals with few anions or none in our tests, it missed measured formation enthalpies by 0.05 eV per atom and volumes by 1.5% on average. Its competing phases and elements may have used any of our builds. Put on one zero, their energies agreed within 0.13 meV per atom in nine of ten, but about one magnetic run in fifty ended in another state."}, "notes": ["A learned potential took the relaxation's first steps, and DFT finished it. No distortion of lower symmetry was looked for, except any that an order of spins or orbitals brings, so the crystal may be unstable against one.", "The hull is built from a list of measured and predicted phases of these elements, in the same method. Most of those were relaxed by a learned potential and then loosely by DFT, which in a few left the potential's cell as it was.", "In our tests the cohesive energies of 22 transition metals missed by 0.4 eV per atom on average, and a compound carries its elements' errors in proportion.", "The states at the Fermi level are averaged over about 0.1 eV.", "A label such as Ag1 counts that element's sites, in the structure's order.", "The formation energy is relative to fcc Ca, fcc Ag, tetragonal In and fcc Al.", "Our list of phases has no other structure of this formula, so none was compared."], "structure": {"cell": {"a": 4.416, "c": 11.034}, "sites": [["Ca", "2g", 0, 0.5, 0.2436], ["Ag", "1a", 0, 0, 0], ["Ag", "1b", 0.5, 0.5, 0], ["Ag", "2g", 0, 0.5, 0.6483], ["In", "1c", 0.5, 0.5, 0.5], ["Al", "1d", 0, 0, 0.5], ["Al", "2g", 0, 0.5, 0.8773]], "relaxed_in": "r²SCAN", "before_relaxation": {"source": "a calculated one from the Alexandria database", "space_group": "P-4m2", "cell": {"a": 4.311, "c": 11.765}, "sites": [["Ca", "2g", 0, 0.5, 0.2438], ["Ag", "1a", 0, 0, 0], ["Ag", "1b", 0.5, 0.5, 0], ["Ag", "2g", 0, 0.5, 0.6522], ["In", "1c", 0.5, 0.5, 0.5], ["Al", "1d", 0, 0, 0.5], ["Al", "2g", 0, 0.5, 0.8695]]}}, "values": {"formation_energy_eV_per_atom": -0.248, "energy_above_hull_meV_per_atom": 82, "cohesive_energy_eV_per_atom": 3.13, "band_gap_eV": 0.0, "states_at_fermi_level_per_eV_per_atom": 0.42, "unenhanced_sommerfeld_coefficient_mJ_per_K2_per_mol_of_atoms": 1.0, "density_g_per_cm3": 5.46, "volume_Å3_per_atom": 21.52, "magnetic_order": "none", "dimensions_of_bonding": 3, "is_polar": false, "nearest_neighbours_Å": {"Ag–Al": 2.53, "Ag–In": 2.75, "Ca–Ag": 3.34}, "neighbours": {"Ca": "8 Ag (4 at 3.34 and 4 at 3.48 Å), 6 Al (4 at 3.40 and 2 at 3.59 Å) and 2 In at 3.59 Å", "Ag1 and Ag2": "4 Al at 2.59 Å, 4 Ag at 3.12 Å and 4 Ca at 3.48 Å [distorted cuboctahedron]", "Ag3": "3 Al (1 at 2.53 and 2 at 2.75 Å), 2 In at 2.75 Å and 4 Ca at 3.34 Å", "In": "4 Ag at 2.75 Å, 4 Al at 3.12 Å and 4 Ca at 3.59 Å [distorted cuboctahedron]", "Al1": "4 Ag at 2.75 Å, 4 In at 3.12 Å and 4 Ca at 3.59 Å [distorted cuboctahedron]", "Al2": "5 Ag (1 at 2.53 and 4 at 2.59 Å) and 4 Ca at 3.40 Å"}, "lowest_mixture_of_other_formulas": [{"formula": "CaAg3Al2", "space_group": "Cmmm", "share_of_atoms": 0.6, "formation_energy_eV_per_atom": -0.275, "structure_is_by_analogy": true}, {"formula": "CaAg2Al3", "space_group": "P6/mmm", "share_of_atoms": 0.2, "formation_energy_eV_per_atom": -0.302, "structure_is_from": "Alexandria"}, {"formula": "CaIn2", "space_group": "P6_3/mmc", "share_of_atoms": 0.1, "formation_energy_eV_per_atom": -0.594, "structure_is_from": "the Materials Project"}, {"formula": "CaAgIn", "space_group": "Pnma", "share_of_atoms": 0.1, "formation_energy_eV_per_atom": -0.455, "structure_is_by_analogy": true}], "energy_above_that_mixture_meV_per_atom": 82}, "notes_on_the_results": {"notes": ["No lower state came from starting with parallel spins."]}, "run_times": {"relaxation_and_ground_state": ["The learned potential PET-MAD, first guess at the structure, which DFT may not use (10 atoms): 13 s on 4 vCPUs (AMD EPYC).", "r²SCAN single point, 5 runs (10 atoms): from 10 s (144 k-points, light settings) to 25 s (144 k-points, spin-polarised, light settings) on 4 vCPUs, summing to 86 s.", "r²SCAN relaxation, 2 runs (10 atoms): 9 s (196 k-points, 4 steps) and 13 s (384 k-points, 6 steps) on 16 vCPUs (AMD EPYC).", "r²SCAN single point with band energies (10 atoms, 200 k-points, bands at 121 k-points): 15 s on 16 vCPUs (Intel Xeon).", "Together these used 16 vCPU-minutes."]}}